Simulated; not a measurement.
{"formula": "Sr2Cr3O8", "space_group": "P-1", "property": "surface energy and band edges", "of": {"face": "(0 0 1)", "termination": "Sr, with 4 O at 1.41 Å beneath it as cut"}, "method": {"name": "r²SCAN+U (U = 1 eV on Cr) on a slab, with HSE06 for the band edges that are marked so", "program": "dft", "known_error": "Magnets with a gap are untested, and on ten faces of other crystals ionisation energies were on average 0.8 eV too low in r²SCAN and 0.4 eV off in HSE06, and up to 1.7 and 1.1 too low. No slab in those tests had a U."}, "notes": ["The slab was started in the crystal's magnetic order, and no other was tried at the face.", "The moments are sizes, for each element's outermost atoms, however deep those lie. Each is within a sphere whose radius is about 0.4 of its atom's shortest bond, so a change in that bond at the face changes the value by that alone.", "The cut breaks 19.8 Sr–O (2.44 to 2.62 Å) bonds per nm², for the two new faces together.", "In the slab's middle, the orbitals that have a U started from the crystal's own filling. Near its faces they went on from a thinner slab's, which had started from that too. The free atoms were slightly shaken. The outer ions' other fillings weren't searched, and one may lie lower.", "The slab is bare and stoichiometric. A learned potential (PET-OMat) chose its cut and starting positions, from which r²SCAN+U relaxed it, with its middle held. A reconstruction may have been missed.", "The remaining notes are on the crystal's structure and ground state.", "r²SCAN+U can choose the wrong magnetic order, or give one to a crystal that really has none.", "With a U, an order of the d orbitals can distort a crystal far more than it really does."], "caution": "Some of these results are doubtful; see the notes after them.", "structure": {"cell": {"a": 5.065, "b": 5.984, "c": 6.46, "alpha": 63.52, "beta": 72.38, "gamma": 89.98}, "sites": [["Sr", "2i", 0.1762, 0.7194, 0.5519], ["Cr", "1a", 0, 0, 0], ["Cr", "2i", 0.4895, 0.2609, 0.9973], ["O", "2i", 0.1106, 0.6963, 0.1743], ["O", "2i", 0.1231, 0.121, 0.1923], ["O", "2i", 0.4017, 0.0902, 0.8114], ["O", "2i", 0.4806, 0.5845, 0.796]], "relaxed_in": "r²SCAN+U (U = 1 eV on Cr)", "starting_structure": "a guess, made by putting other elements into a known structure and scaling its cell", "slab": {"atoms": 39, "thickness_A": 16.3, "surface_cell": {"a": 5.06, "b": 5.98, "gamma": 90.0}}}, "values": {"surface_energy_J_per_m2": 1.05, "ionisation_energy_eV": 1.97, "electron_affinity_eV": 1.36, "ionisation_energy_hse06_eV": 2.93, "electron_affinity_hse06_eV": 0.8, "gap_at_face_eV": 0.6, "tensile_surface_stress_averaged_over_directions_N_per_m": -0.4, "outer_atoms_move_out_from_slab_middle_A": {"Sr": -0.35}, "moment_within_spheres_of_topmost_atoms_μB": {"Cr": 1.74}, "their_moment_within_spheres_in_the_crystal_μB": {"Cr": 1.74}}, "ground_state": {"method": "r²SCAN+U", "program": "dft", "energy_above_hull_meV_per_atom": 85, "magnetic_order": "ferromagnetic", "kind_of_order_is_decided_in_this_method": false}, "notes_on_the_results": {"notes": ["In HSE06 the crystal and the slab may have their open shells in different states, so its band edges are less sure.", "The remaining notes are on the crystal's structure and ground state.", "The crystal's relaxation began in space group C2/m with 13 atoms in the primitive cell, and didn't keep that symmetry.", "The magnetic order is undecided, since the lowest states are too close to rank with confidence.", "The gap depends on the order: in r²SCAN+U and on the same k-points, another state, with opposed spins and no net moment, has a gap that is 0.16 eV wider.", "In our tests on oxides of tetravalent or pentavalent Cr, so narrow a gap in r²SCAN with a U was typically a quarter of HSE06's. So it may be several times too narrow, though the only one that we could set against measurement was too wide."]}, "run_times": {"this_property": ["The learned potential PET-OMat, first guess at the structure, which DFT may not use (13 atoms): 10 s on 4 vCPUs (AMD EPYC).", "The learned potential PET-OMat, screening and relaxations of candidate slabs, 3 runs (at most 96 atoms): from 64 s (1 face) to 7.0 min (16 faces) on 16 vCPUs (AMD EPYC), summing to 9.5 min.", "r²SCAN+U relaxation in a fixed cell, 9 runs (spin-polarised): from 61 s (13 atoms, 210 k-points, 6 steps) to 8.4 min (78 atoms, 12 k-points, cell with vacuum, 9 steps) on 16 vCPUs (Intel Xeon), summing to 26 min.", "r²SCAN+U single point, 12 runs (spin-polarised): from 17 s (13 atoms, 210 k-points) to 3.8 min (78 atoms, 15 k-points, cell with vacuum) on 16 vCPUs (Intel Xeon), summing to 15 min.", "r²SCAN+U single point with band energies, 4 runs (spin-polarised): from 18 s (13 atoms, 150 k-points, bands at 1 k-point) to 6.4 min (78 atoms, 15 k-points, bands at 17 k-points, cell with vacuum) on 16 vCPUs (Intel Xeon), summing to 15 min.", "r²SCAN+U single point with band energies (13 atoms, 48 k-points, bands at 1 k-point, spin-polarised): 25 s on 4 vCPUs (Intel Xeon).", "HSE06 single point with band energies (13 atoms, 48 k-points, bands at 3 k-points, spin-polarised): 63 s on 16 vCPUs (Intel Xeon).", "HSE06 single point, 3 runs (spin-polarised, cell with vacuum): from 31 min (26 atoms, 12 k-points) to 62 min (52 atoms, 6 k-points) on 16 vCPUs (Intel Xeon), summing to 2.2 h.", "Together these used 53 vCPU-hours.", "These runs were for 3 cuts of its faces together."]}}